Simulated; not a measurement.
{"compound": "Ga(C10H18NO2)2Cl", "formula": "C20H36ClGaN2O4", "g_per_mol": 473.7, "ligands_with_charges_guessed_from_their_bond_lengths": {"C10H18NO2": "CCOCCCN=C(C)C=C(C)[O-], bound by 1 N and 1 O", "Cl": "[Cl-], bound by 1 Cl"}, "crystal": "The start is a measured structure (at 100 K, O’Donoghue et al., 2018, doi:10.1039/C7NJ04334A; COD 7056887). As it's used here, it's in P2_1/c and is made of molecules, with 4 C20H36ClGaN2O4 in a primitive cell.", "method": "Plane-wave PAW DFT in VASP 6.6.1, at 520 eV, without spin–orbit coupling. rev-vdW-DF2 relaxed the crystal, with its cell and in its starting symmetry unless a mode at Γ proved clearly unstable, and the free molecule. r²SCAN-D4, r²SCAN+rVV10 and, in all but the dearest crystals, PBE0-D4 are single points on those structures. The compound is taken to stay this crystal and to evaporate whole: melting, other crystal forms, the loss of a ligand and decomposition weren't calculated, so a value doesn't show that it can be sublimed. Each molecule is in a cube that keeps it over 9 Å from its images, with a dipole correction. The crystal's k-mesh is 2×2×1 for its energies, in a primitive cell of 9.6×14.0×17.1 Å, and repeats over at least 10.5 Å for its relaxation. PBE0's exact exchange is cut off at 7 Å in both phases. No larger or smaller molecule was tried in the vapour. Its vibrations weren't calculated, so it has no vapour pressure, and the crystal's stability is untested.", "known_errors": ["In a check against measurements, rev-vdW-DF2 met our marks for enthalpies and temperatures, but missed our mark for changes between like compounds. They're mostly halides, carbonyls, cyclopentadienyls and β-diketonates, with no amide or alkoxide. Some vibrations, single points and gases' shapes were redone after its first scores.", "On 69 measured crystals the enthalpy's mean error was 13% in rev-vdW-DF2, 13% in r²SCAN-D4, 19% in r²SCAN+rVV10 and 11% in PBE0-D4, with biases of +8%, +3%, +17% and +3%. Part of that is the measurements', as two of one compound differ by 13% on average, in the 39 that have several. In rev-vdW-DF2 the change between 92 like pairs was off by 14 kJ/mol (81% of its mean size), with the right sign in 40 of the 53 changes of 10 kJ/mol or more.", "On 29, the kelvins at which a measured pressure is reached were off by 8%, 12%, 8% and 12%, in that order of methods, and the pressures by a mean 1.0, 1.6, 1.0 and 1.7 powers of ten. For the 16 metal-organics, hypothetical packings included, log10 of the calculated pressure over the measured one averaged +1.2, +1.9, +0.1 and +2.4, and 9 M(acac)3's entropies of sublimation were 12 to 20% too high, which r²SCAN+rVV10's high enthalpies offset.", "Hypothetical packings were off by 24% in 25 enthalpies and 15% in 6 temperatures, in rev-vdW-DF2. The worst temperature, ZrBr4's, was off by -44%.", "A second DFT program, our DFT code, repeated 44 early crystals' static energies on the same structures. It differed by a mean 1.5% in r²SCAN+rVV10, but was always lower in rev-vdW-DF2: by 4 to 7% for compounds with carbon, and by up to 18% for halides.", "In small crystals, 680 eV (six tested) or finer grids (five) moved the static energies by 0.6% at most. Another 3 Å on the least vacuum and the mesh's least repeat (eleven) moved them by up to 0.3%, or 2% in SbI3. A larger cell for the vibrations moved six crystals' entropies by up to 1.6%, and their lowest optical modes by up to 7%, but in 39 whose first cell had forces of over 0.04 eV/Å it moved the entropy by up to 6%, and in 17 of those a low mode by 10 to 58%. ", "For a random 30 early molecules of over 35 atoms, a longer search of the gas's shapes, from another seed, gained at most 0.6 kJ/mol (0.3% of the static energy). "], "spin": {"net_unpaired_electrons": "0", "about": "No other spin of the crystal's own molecule was calculated."}, "sublimation": [{"change": "Ga(C10H18NO2)2Cl, crystal → Ga(C10H18NO2)2Cl, gas", "static_energy_kJ_per_mol": {"rev-vdW-DF2": 181.7, "r²SCAN-D4": 165.4, "r²SCAN+rVV10": 188.4, "PBE0-D4": 157.4, "range": "31.0 kJ/mol, 18% of their mean size"}, "enthalpy_at_298_K_kJ_per_mol_guessed_as_2RT_less": {"rev-vdW-DF2": 176.7, "r²SCAN-D4": 160.5, "r²SCAN+rVV10": 183.5, "PBE0-D4": 152.4, "range": "31.1 kJ/mol, 18% of their mean size"}}], "parts_of_the_first_static_energy_kJ_per_mol": {"parting_the_rigid_molecules_in_rev-vdW-DF2": 190.9, "their_relaxing_in_the_gas_in_rev-vdW-DF2": -9.2, "the_D4_term_of_r²SCAN-D4": 102.3, "the_D4_term_of_PBE0-D4": 169.3}, "in_rev-vdW-DF2": {"mean_bonds_Å": {"measured": {"Ga–Cl": 2.25, "Ga–O": 1.877, "Ga–N": 2.047}, "relaxed_crystal": {"Ga–Cl": 2.283, "Ga–O": 1.914, "Ga–N": 2.045}, "gas": {"Ga–Cl": 2.251, "Ga–O": 1.918, "Ga–N": 2.043}}, "crystal": {"density_g_per_cm3": 1.376, "short_contacts_between_molecules_Å": {"Cl···H": 2.71, "C···H": 2.71, "H···H": 2.16, "Ga···C": 3.8}, "space_group": "P2_1/c", "hall_symbol": "-P 2ybc", "cell_Å_and_degrees": [9.553, 13.965, 19.349, 90.0, 117.687, 90.0], "fractional_sites": "Ga 0.0034 0.2487 0.0586; Cl 0.0021 0.2498 0.9403; O 0.5872 0.1677 0.1991; O 0.3180 0.2035 0.8775; O 0.8592 0.3335 0.0710; O 0.1449 0.1659 0.1398; N 0.1785 0.3499 0.1010; N 0.8287 0.1479 0.0206; C 0.0038 0.4797 0.0917; C 0.0026 0.0191 0.0944; C 0.8736 0.4267 0.0810; C 0.1338 0.0722 0.1420; C 0.1519 0.4425 0.1023; C 0.8541 0.0559 0.0375; C 0.7326 0.4735 0.0818; C 0.2798 0.0247 0.2035; C 0.2791 0.5161 0.1176; C 0.7252 0.9828 0.9970; C 0.7071 0.0270 0.1789; C 0.0679 0.1885 0.7622; C 0.7330 0.1296 0.2068; C 0.1885 0.2569 0.8194; C 0.6047 0.2640 0.2271; C 0.4196 0.2632 0.9407; C 0.3373 0.3151 0.1202; C 0.6724 0.1810 0.9618; C 0.4429 0.3036 0.2085; C 0.5630 0.2069 0.9971; H 0.9954 0.5573 0.0948; H 0.0111 0.9414 0.1014; H 0.6231 0.4510 0.0303; H 0.7232 0.4487 0.1337; H 0.7418 0.5519 0.0835; H 0.3852 0.0523 0.2006; H 0.2726 0.9464 0.1972; H 0.2943 0.0434 0.2620; H 0.3724 0.5142 0.1787; H 0.2277 0.5884 0.1057; H 0.3365 0.5036 0.0805; H 0.6136 0.0060 0.9951; H 0.7591 0.9135 0.0270; H 0.7022 0.9728 0.9361; H 0.6763 0.9808 0.2159; H 0.8150 0.9983 0.1797; H 0.6110 0.0221 0.1188; H 0.0195 0.1420 0.7920; H 0.1205 0.1434 0.7338; H 0.9700 0.2289 0.7164; H 0.8255 0.1349 0.2686; H 0.7728 0.1734 0.1713; H 0.2336 0.3058 0.7891; H 0.1345 0.3011 0.8484; H 0.6608 0.3079 0.1986; H 0.6852 0.2656 0.2909; H 0.3533 0.2915 0.9706; H 0.4583 0.3257 0.9178; H 0.3958 0.3632 0.0961; H 0.3252 0.2448 0.0922; H 0.6154 0.1278 0.9147; H 0.6912 0.2458 0.9345; H 0.4588 0.3732 0.2382; H 0.3842 0.2555 0.2321; H 0.5239 0.1424 0.0163; H 0.6302 0.2514 0.0492"}, "gas": {"Ga(C10H18NO2)2Cl": {"search": "The learned potential OrbMol-v2 relaxed 40 shaken starts, with any groups turned, and no other isomer tried. DFT relaxed the shape that it has in the crystal's start, and the potential's lowest. The second ended lower, by 0.4 kJ/mol.", "ligand_atoms_at_bonding_distance": "Ga has 1 Cl and 2 N and 2 O", "dipole_D": 2.11, "structure_Å": "Ga -0.006 0.007 -0.002; Cl 1.451 -1.629 0.514; O -2.801 -3.448 -2.301; O 3.014 3.209 2.376; O -0.232 1.508 1.171; O -1.034 -0.087 -1.619; N -1.530 -0.989 0.925; N 1.452 1.076 -0.952; C -1.485 0.415 2.883; C 0.705 0.460 -3.159; C -0.741 1.464 2.377; C -0.553 -0.012 -2.835; C -1.887 -0.754 2.171; C 1.658 1.010 -2.252; C -0.467 2.694 3.196; C -1.511 -0.474 -3.896; C -2.741 -1.742 2.933; C 2.953 1.505 -2.858; C -1.986 -4.812 -4.082; C 3.638 2.958 4.667; C -3.063 -4.646 -3.029; C 3.968 3.630 3.350; C -3.757 -3.207 -1.269; C 3.248 3.778 1.089; C -1.994 -2.193 0.232; C 2.455 1.676 -0.069; C -3.332 -1.977 -0.486; C 2.254 3.187 0.104; H -1.834 0.507 3.911; H 0.979 0.452 -4.214; H -0.863 2.609 4.216; H 0.619 2.877 3.225; H -0.926 3.567 2.704; H -1.851 -1.495 -3.661; H -1.065 -0.445 -4.898; H -2.406 0.172 -3.883; H -3.032 -1.331 3.907; H -2.177 -2.673 3.108; H -3.654 -2.013 2.384; H 3.192 2.532 -2.547; H 2.902 1.477 -3.953; H 3.790 0.863 -2.537; H -1.999 -3.969 -4.789; H -2.147 -5.741 -4.649; H -0.993 -4.856 -3.613; H 3.658 1.864 4.556; H 2.637 3.253 5.014; H 4.370 3.246 5.436; H -4.070 -4.589 -3.495; H -3.070 -5.509 -2.332; H 3.938 4.736 3.449; H 4.989 3.356 3.011; H -3.816 -4.096 -0.604; H -4.763 -3.059 -1.714; H 4.292 3.562 0.773; H 3.139 4.882 1.140; H -2.072 -3.047 0.928; H -1.235 -2.466 -0.514; H 3.478 1.469 -0.430; H 2.368 1.194 0.915; H -4.128 -1.733 0.239; H -3.232 -1.117 -1.166; H 2.368 3.708 -0.862; H 1.227 3.367 0.456"}}}, "run_times": ["r²SCAN single point on a molecule, to choose its spin, in VASP (64 atoms): 92 s on 16 vCPUs (AMD EPYC).", "rev-vdW-DF2 relaxation of a crystal and its cell in VASP (256 atoms): 2,421 s on 32 vCPUs (AMD EPYC).", "single points on a crystal, up to r²SCAN+rVV10, in VASP (256 atoms): 703 s on 32 vCPUs (AMD EPYC).", "single points on a crystal, up to PBE0, in VASP (256 atoms): 5,816 s on 32 vCPUs (Intel Xeon).", "rev-vdW-DF2 single point on a molecule in its crystal's shape, in VASP (64 atoms): 255 s on 16 vCPUs (AMD EPYC).", "a search of a molecule's shapes, with the learned potential OrbMol-v2 (64 atoms): 222 s on 8 vCPUs (AMD EPYC).", "rev-vdW-DF2 relaxation of a molecule in VASP, 2 runs (64 atoms): 830 to 2,771 s each on 16 vCPUs (AMD EPYC).", "single points on a molecule, up to r²SCAN+rVV10, in VASP (64 atoms): 1,313 s on 16 vCPUs (AMD EPYC).", "single points on a molecule, up to PBE0, in VASP (64 atoms): 1,447 s on 16 vCPUs (AMD EPYC)."]}